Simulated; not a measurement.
{"film": "amorphous In₂O₃", "defect": "an oxygen vacancy", "method": "Plane-wave PAW DFT in VASP 6.6.1, with the potentials In_d, Ga_d_GW, Zn, O and H, at 450 eV, in a periodic amorphous cell of about 72 metal atoms, made self-consistent at the one k-point (¼, ¼, ¼). Each run begins with a rough one in PBEsol, which in a charged cell gives a BRMIX warning, as it starts from neutral atoms. Every run is a single point at a structure that r²SCAN relaxed in our DFT code, in a cell that a learned potential had quenched. A defect's structure is a minimum from a search about one site. It needn't be the lowest there, nor its charge the stable one. The cell has one defect for about 100 O, and a uniform background cancels any charge. Its O are matched to the perfect film's by the least movement, which also names any vacant site, and a distance from the defect is from the nearest of that site and its H. r²SCAN and LAK are meta-GGAs, and HSE06 is a screened hybrid. A quadrupole coupling, as NMR sees it, is C_Q = eQV_zz/h, where V_zz is the largest principal value in size of the electric field gradient at the nucleus, with the atoms at rest and no spin. η is that tensor's asymmetry, from 0 to 1, and near 1 the sign of C_Q means little. Q is 2.85783 for ²H, −25.58 for ¹⁷O, 772 for ¹¹⁵In, 107 for ⁷¹Ga and 122 for ⁶⁷Zn, in mb (Pyykkö, Mol. Phys. 116, 1328, 2018), the last good to 8%. The cores are frozen, so their polarisation is left out. The atoms described are any H, any hydroxyl's O, the nearest metal to any H on metal and, where electrons are trapped, the nearby metal or pair of metals whose spheres gain most s electrons in r²SCAN. Beside an H, those must also match the metals that hold the electrons in our DFT code. If that leaves no O or no metal, the most changed one is added, which is that within 4 Å whose 1s level the defect moves most, up or down. In, Ga and Zn count as bonded to O within 2.65, 2.35 and 2.5 Å, and to H within 2.45, 2.2 and 2.25, and H to O within 1.3.", "film's_making": "The film is modelled by 7 cubic, periodic and stoichiometric cells of 180 atoms, with no surface and no hydrogen of their own. A learned potential cooled each from a melt, at 30 K/ps from 1,900 to 700 K, at no pressure. Most compositions were cooled more slowly, but those like this one then tend to crystallise. 5 more of this film's cells were dropped for beginning to crystallise. r²SCAN relaxed the cells to zero pressure, though a cube keeps a shear stress of about 1 GPa, and aged them: it put a vacancy (neutral, and +2) or a proton at each O, or a hydride beside each metal atom, relaxed, undid that and relaxed again, and kept any form that was over 0.04 eV lower with no O–O or metal–metal bond. A wider search can still find lower ones. A sputtered or ALD film isn't made so, and its structure may differ.", "known_errors": "Against PySCF's r²SCAN with all electrons in 11 small molecules, the gradients at In, Ga and Zn were on average 10 to 12% too small with the usual potentials, and 2 to 4% with semicore ones, which free the next s and p shells. With either they were about 4% too small at O, and 3% too large at H. In four cells of amorphous InGaZnO₄, semicore potentials raised In's by 10%, Ga's by 9% and Zn's by 4%. No value here is corrected for that. In five defects' cells with the usual potentials, a cutoff of 600 eV or four k-points moved an element's in r²SCAN by under 1% on average. No larger cell was tried, and no second code has repeated a film.", "lab_check": "Against seven measured couplings of Zn, Ga and O in crystalline oxides and hydroxides, r²SCAN's median miss was 20%, which misses our bar of 15%, LAK's 20% and HSE06's 18%. r²SCAN's were 20 to 26% too small at three Ga, 43% at the one Zn, and up to 17% too large at three O. With semicore potentials, which we tried afterwards, its median miss was 18%. We found none at In or H, or in a film.", "series": "Quadrupole couplings: oxygen vacancies in amorphous In₂O₃", "cell": {"name": "cell 3, site 165", "atoms_with_no_defect": "In72 O108", "side_Å": 13.46, "film's_density_g/cm³": 6.77}, "charge": "+2", "metals_about_the_vacant_site_in_the_perfect_film": "In3", "atoms_within_4_Å_of_the_defect_or_described_below,_by_their_numbers_in_this_cell,_xyz_in_Å": "the vacant site: 0.00 0.00 0.00; In 71: -1.30 2.09 -0.18; O 158: 1.94 -0.42 -1.80; In 43: 1.42 1.21 2.17; O 159: 0.05 2.66 1.35; O 138: 0.31 2.66 -1.46; O 146: -2.73 0.98 0.94; O 131: -2.03 -1.94 1.20; O 103: 2.59 1.63 0.42; In 57: 0.91 -2.14 -2.15; O 150: -0.45 0.66 3.13; O 118: -2.35 1.35 -1.98; O 98: 1.89 -3.04 -0.36; In 8: -2.42 -0.47 2.64; O 135: 2.41 -0.61 2.76; O 141: 0.12 -0.87 -3.72; In 70: 3.68 0.41 -0.98; In 33: 1.50 3.53 0.03; O 89: -0.91 -3.18 -2.02; In 59: -0.69 -3.35 1.88; In 46: 1.68 0.77 -3.48; In 18: -3.89 0.31 -0.79; In 67: -1.65 0.20 -3.64", "about_this_form": ["The film doesn't go back once this defect is undone, so its changes include a lasting rearrangement."], "nuclei": [{"nucleus": "¹⁷O of atom 98", "is": "the most changed O within 4 Å", "neighbours_(and_how_many_O_each_metal_has)": "In at 2.09 Å (6 O), In at 2.09 Å (5 O), In at 2.23 Å (5 O)", "from_the_defect_Å": 3.59, "in_the_perfect_film": "In at 2.08 Å (5 O), In at 2.15 Å (5 O), In at 2.22 Å (5 O)", "moved_from_there_Å": 0.16, "in_the_perfect_film_in_r²SCAN": {"C_Q_MHz": 5.42, "η": 0.47}, "C_Q_MHz": {"r²SCAN": 4.64, "LAK": 4.36, "HSE06": 4.89}, "η": {"r²SCAN": 0.31, "LAK": 0.33, "HSE06": 0.3}}, {"nucleus": "¹¹⁵In of atom 71", "is": "the most changed metal within 4 Å", "neighbours": "O at 2.13, 2.13, 2.13, 2.15 and 2.21 Å; nearest metal In at 3.16 Å", "from_the_defect_Å": 2.47, "in_the_perfect_film": "O at 2.19, 2.20, 2.20, 2.21, 2.23 and 2.26 Å; nearest metal In at 3.11 Å", "moved_from_there_Å": 0.27, "in_the_perfect_film_in_r²SCAN": {"C_Q_MHz": -86, "η": 0.63}, "C_Q_MHz": {"r²SCAN": 281, "LAK": 277, "HSE06": 299}, "η": {"r²SCAN": 0.35, "LAK": 0.34, "HSE06": 0.36}}], "other_atoms_within_4_Å": {"columns": "the atom (and its neighbours), its distance from the defect in Å, C_Q in MHz in the perfect film in r²SCAN, the same here in r²SCAN, LAK and HSE06, and η here in r²SCAN", "rows": ["O 158 (In3) 2.68 3.60 3.88 3.29 4.25 0.63", "In 43 (5 O) 2.87 137 290 287 305 0.21", "O 159 (In4) 2.99 -2.36 -1.76 -1.82 -1.74 0.27", "O 138 (In3) 3.05 4.24 3.65 3.35 3.87 0.52", "O 146 (In4) 3.05 2.30 2.67 2.49 2.82 0.72", "O 131 (In3) 3.06 -5.02 -4.45 -4.18 -4.67 0.86", "O 103 (In4) 3.09 2.19 1.79 1.67 1.88 0.21", "In 57 (5 O) 3.16 -255 334 327 350 0.90", "O 150 (In4) 3.23 -3.05 -3.03 -2.93 -3.14 0.21", "O 118 (In4) 3.36 -2.06 -2.65 -2.43 -2.82 0.45", "In 8 (6 O) 3.61 -140 -149 -146 -159 0.91", "O 135 (In3) 3.72 -4.52 -4.62 -4.35 -4.90 0.73", "O 141 (In4) 3.83 2.75 -2.70 2.59 -2.82 0.98", "In 70 (6 O) 3.83 -131 -53 -52 -58 0.29", "In 33 (5 O, was 6 O) 3.84 -215 -211 -210 -224 0.24", "O 89 (In3) 3.88 5.06 3.86 3.62 4.03 0.32", "In 59 (5 O) 3.90 -223 -213 -209 -227 0.74", "In 46 (5 O) 3.94 299 288 283 303 0.88", "In 18 (6 O) 3.98 -313 -315 -313 -333 0.45", "In 67 (5 O) 4.00 -184 -151 -150 159 0.98"]}, "run_times": ["r²SCAN ground state, with core levels and field gradients, in VASP, 2 runs (179 to 180 atoms): 461 to 551 s each on 16 vCPUs (Intel Xeon).", "LAK ground state, with core levels and field gradients, in VASP (179 atoms): 941 s on 16 vCPUs (AMD EPYC).", "HSE06 ground state, with core levels and field gradients, in VASP (179 atoms): 2,646 s on 16 vCPUs (AMD EPYC)."]}